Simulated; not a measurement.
{"formula": "YCl4", "space_group": "C2/m", "property": "lattice thermal conductivity", "of": {"temperature_K": 300}, "method": {"name": "the phonons' Boltzmann equation by relaxation times, with three-phonon and isotope scattering, and wave-like tunnelling between branches, on forces from r²SCAN+rVV10", "program": "The DFT code and phono3py 4.13, with our own scripts for the force constants", "known_error": "In our tests near 300 K, some in PBEsol, crystals that were too anharmonic for this method or had imaginary modes came out at 0.3 to 4 times the measured value."}, "notes": ["An element's sites are numbered in the order in which the structure lists them.", "Wavevectors q are in the reciprocal axes of the conventional cell.", "The remaining notes are on the crystal's structure and ground state.", "The gap of a halide in r²SCAN+rVV10 is typically 25 to 35% too narrow, by our tests."], "caution": "Some of these results are doubtful; see the notes after them.", "values": {"conductivity_W_per_m_K": null}, "structure": {"cell": {"a": 6.966, "b": 11.914, "c": 8.256, "beta": 98.83}, "sites": [["Y", "4g", 0, 0.1686, 0], ["Cl", "4i", 0.0864, 0, 0.8145], ["Cl", "4i", 0.3739, 0, 0.5434], ["Cl", "8j", 0.1551, 0.3137, 0.8171]], "relaxed_in": "r²SCAN+rVV10", "starting_structure": "a calculated one from the Open Quantum Materials Database"}, "ground_state": {"method": "r²SCAN+rVV10", "program": "dft", "energy_above_hull_meV_per_atom": 57, "magnetic_order": "none"}, "notes_on_the_results": {"notes": ["The conductivity isn't settled, since the fitted force constants give imaginary phonons, among them one of 12i cm⁻¹ at q = (1/6, 0, −1/4) (in the Brillouin zone of C2/m), with 64% of its kinetic energy on Cl (33% on Cl3 and 18% on Cl1) and 36% on Y, so the crystal may be unstable at 0 K in this method, though the error from the fit or the k-points can be as large in a soft mode.", "With the imaginary modes simply left out, phono3py gives 0.61 W/(m K) at 300 K, as a mean over directions, with principal values from 0.34 to 1.0. That is by relaxation times and tunnelling, and without four-phonon scattering. It may be far off, and counts as no value. In our test in DFT, five real crystals with modes of up to 110i cm⁻¹ came out at 0.3 to 1.9 times their measured conductivities.", "In its harmonic spectrum, by frozen waves, a mode at Γ or on the zone's boundary is too soft, beside the calculation's noise, to be sure of its frequency or that it's real."]}, "run_times": {"this_property": ["Drawing of randomly displaced supercells: 1 s on 4 vCPUs (AMD EPYC).", "r²SCAN+rVV10 single point, 106 runs: from 6 s (40 atoms, 4 k-points) to 32 s (50 atoms, 2×2×2 k-mesh) on 16 vCPUs, summing to 20 min.", "r²SCAN+rVV10 single point, 40 runs: from 13 s (30 atoms, 2 k-points) to 31 s (40 atoms, 2 k-points) on 4 vCPUs (Intel Xeon), summing to 14 min.", "r²SCAN DFPT permittivity and Born charges with their ground state (10 atoms, 30 k-points, further k-points of its own for the field's response): 19 s on 16 vCPUs (Intel Xeon).", "phono3py, harmonic phonons, after a fit of force constants to given forces (10 atoms, 990 q-points): 45 s on 16 vCPUs (AMD EPYC).", "phono3py, phonon Boltzmann transport by relaxation times with three-phonon scattering, after a fit of force constants to given forces (10 atoms, 990 q-points): 4.2 min on 16 vCPUs (AMD EPYC).", "Together these used 7.8 vCPU-hours."]}}